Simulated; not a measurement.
{"formula": "V4AuC3", "space_group": "P6_3/mmc", "property": "Mössbauer parameters", "of": {"nucleus": "197Au"}, "method": {"name": "r²SCAN", "program": "dft", "known_error": "Those of linear gold(I) were 11 to 38% too small, and those of square-planar gold(III) up to 1.9 mm/s off, most of all where the measured one is near zero."}, "notes": ["Spin–orbit coupling is left out, which can move the gradients at and beside Au. In our tests it moved some heavy elements' by next to nothing, and Bi's in Bi₂Se₃ by over half."], "values": {"sites": {"Au": {"isomer_shift_mm_per_s": null, "quadrupole_splitting_mm_per_s": -1.73, "Vzz_1e21_V_per_m2": -16.3, "asymmetry": 0, "Vzz_axis": "along c"}}}, "structure": {"cell": {"a": 2.919, "c": 23.07}, "sites": [["V", "4e", 0, 0, 0.1511], ["V", "4f", "1/3", "2/3", 0.0533], ["Au", "2c", "1/3", "2/3", 0.25], ["C", "2a", 0, 0, 0], ["C", "4f", "1/3", "2/3", 0.6063]], "relaxed_in": "r²SCAN", "starting_structure": "a calculated one from the Open Quantum Materials Database"}, "ground_state": {"method": "r²SCAN", "program": "dft", "energy_above_hull_meV_per_atom": 61, "magnetic_order": "none"}, "notes_on_the_results": {"notes": ["The parameters are for atoms at rest. Velocities are for the γ ray of 77.3 keV. The splitting has the sign of eQVzz, for the ground level's tabulated quadrupole moment Q of +547 mb (Stone, IAEA, INDC(NDS)-0833, 2021).", "At Au the isomer shift comes out as +2.32 mm/s.", "By Löwdin's projections in the DFT code, Au's d orbitals hold 9.62 electrons, and dxy + dx²−y² − (dxz + dyz)/2 − dz² is +0.05, with z along the axis of Vzz. These counts move charge from anions to cations, so they compare only between sites with like neighbours, and to about 0.03 electron. A positive imbalance makes Vzz more positive, but uneven p orbitals, which aren't counted, often outweigh it.", "The isomer shift is against a source in Pt, from the density at the nucleus by a straight line that is fitted to the measured shifts of 12 sites. It misses those by nearly a fifth of their range, so the shift isn't given as a value."]}, "run_times": {"this_property": ["r²SCAN single point with electric field gradients (16 atoms, 1,452 k-points): 80 s on 4 vCPUs (Intel Xeon).", "r²SCAN single point with electric field gradients on a coarser k-mesh as a check (16 atoms, 867 k-points): 56 s on 4 vCPUs (Intel Xeon).", "r²SCAN single point (16 atoms, 867 k-points): 31 s on 4 vCPUs (AMD EPYC).", "Together these used 11 vCPU-minutes."]}}